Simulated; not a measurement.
{"title": "Selective deposition: binding and first reactions of Si(nPr)(OMe)₃ [trimethoxy(propyl)silane] on Si(100)-(2×1), with one H on each dimer atom", "notation": "A star marks what is bound to the surface. nPr is propyl and OMe is methoxo.", "series": [{"series": "Selective deposition: Si(nPr)(OMe)₃ [trimethoxy(propyl)silane] on each surface", "what_changes": "the surface"}, {"series": "Selective deposition: each inhibitor on Si(100)-(2×1), with one H on each dimer atom", "what_changes": "the inhibitor"}], "method": {"slab": "The slab was cut from the bulk crystal, with 7 atomic layers and an H-capped back. The lowest 2 layers and their H are held. For this record DFT relaxed all but the 32 held atoms of the slab's 80 (Si₅₆H₂₄), in a periodic cell of 10.87 by 10.87 Å at 90° (1.18 nm²) that is 32.5 Å high.", "dft": "Plane-wave PAW DFT, with a cutoff of 540 eV (around which the plane waves fade out), a 2×2 mesh of k-points shifted from Γ by 0.5 and 0.5 of a step, Gaussian smearing of 0.01 eV and a dipole correction. Each gas is one molecule in a box, at the same cutoff. Structures were converged on r²SCAN+rVV10's own forces, to 0.03 eV/Å unless a doubt says otherwise, by our optimiser, in which a learned potential only chooses the next point. Each energy is then a single point with a search for lower electronic states, magnetic ones included. The values in HSE06-D3(BJ), optB88-vdW, rev-vdW-DF2 and ωB97M-V are such single points on r²SCAN+rVV10's structures, and not those methods' own minima or saddles.", "search_for_poses": "Poses of the whole molecule were proposed by the learned potential PET-MAD-S 1.6.0 and another learned potential, from 240 starts and by brief heating. DFT relaxed 6 of the lowest. The bound state is the lowest that stayed whole, of those and of the reactions' own starts, and a lower one may exist.", "search_for_reactions": "The sorts of reaction were chosen by rule, from the molecule's groups and the face's sites. Each was searched with the potential PET-MAD (PET-MAD-S 1.6, learned from r²SCAN without spin), with D3(BJ) added, from many docked starts at a few sites of each kind and from the lowest poses, by climbing from half-made bonds and by driving them. A second search with a learned potential proposed further paths. DFT followed the likeliest paths of the likeliest sorts, going by their tops and by how firmly their products are held. A product is its own path's, and a lower one may lie at another site. A saddle has a negative curvature in DFT, and was followed down on both sides. No barrier was searched for between the gas, the bound state and a path's own start. A lower path, or another reaction altogether, may exist.", "warnings": "The optimiser's points go through the program's interface for dynamics, which can warn of a trajectory's energy whenever the search jumps to an unrelated structure. A real change of electronic state at a given structure shows against its single point, and is then listed as a doubt.", "states": "All of these are r²SCAN+rVV10's, unless a key names another method. An atom's number is its place in the cell, and a bonded neighbour is any atom within about 1.3 times the sum of the covalent radii, which at a saddle can be a mere contact. Energies count from the surface before the step, with any arriving gas far away. An imaginary wavenumber is from DFT's curvature along a direction that the optimiser's model gave, so its size is a lower limit. Bader's charges are left out where their basins were doubtful, and on a slab with covalent bonds between like atoms, where their signs can mislead. Löwdin's are on another scale, and are too positive by the electrons that their orbitals miss, as their mean shows. A slab's gap and edges are those of the whole thin slab at its k-points, surface states and underside included, so they aren't the material's own. Those points omit Γ, so they can overstate even the slab's gap, and serve only to compare states. Where a molecule has no bound empty level, its LUMO is a state of its box. The dipole is the whole cell's, and is positive where its positive end is on top. Lists of vibrations hold the other atoms still, and so can give a smaller imaginary one. Positions are those of the molecule and the atoms that hold it, with the vacuum along +z."}, "known_errors": ["This method's transition states missed our check against measurements: r²SCAN+rVV10 put 18 of 19, mostly of small molecules on silicon and metals, lower against the gas than experiments do, and was off by 0.38 eV on average (76% of their mean size, or 3.7 decades in a rate at 250 °C), and rev-vdW-DF2 by 0.30 eV (59%). A second check judged r²SCAN+rVV10's mean errors by pass marks that we fixed beforehand. Its measurements are mostly of small molecules, and its desorptions mostly of weakly bound ones, near 200 K. The 55 free-energy barriers to desorption from metals were 22% off, mostly too high, which passes, but is no better than guessing one value for all (rev-vdW-DF2 was 30% off, mostly too low, and misses). Without Au and Ag r²SCAN+rVV10's error is 32%, which would miss. The 31 on bare oxides and graphite were 18% off, which passes (rev-vdW-DF2 was 29% off, and misses). The 20 prefactors of desorption were 1.5 decades off, mostly too high, which only just passes, but is no better than guessing one value for all. The 16 free-energy barriers to a first reaction on metals were 26% off, mostly too low, which misses (rev-vdW-DF2 was 26% off, mostly too low, and misses). The 14 free-energy barriers to a layer's decomposition on metals were 51% off, mostly too high, which misses, and is no better than guessing one value for all (rev-vdW-DF2 was 50% off, and misses). The worst was four times too high, in a perfect layer that left its fragments no free site, and 3 more layers gave no value. The 10 chances that a precursor reacts at a collision were 4.2 decades off, too high in 8, which misses, and is no better than guessing one value for all (rev-vdW-DF2 was 4.0 decades off, too high in 8, and misses). About half of those references are our estimates from the dose that saturates a face, whereas the calculation is for its best site. The 12 chances that H₂ or CH₄ reacts at a collision with a metal were 1.6 decades off, too high in 12, which passes (rev-vdW-DF2 was 1.0 decades off, too high in 10, and passes). The 43 full layers' densities were 27% off, which misses. On metals the outcome was right for 42 of 43 molecules that react on heating, and 18 of 27 that leave whole, which misses. Another 5 of its slowest cases hadn't ended. No rate was checked for a precursor of Mo, Ru or Hf, on a native oxide, or for any precursor on a layer.", "In r²SCAN+rVV10, 39 bound states moved by 0.02 eV on average (1% of the binding), and by 0.2 eV at most. The tops of 34 fastest reactions moved by 0.11 eV (11% of the barrier): four were lower by 0.1 to 0.5 eV, and three were higher, the worst by 0.8 and 1.2 eV. Once a slower reaction's top fell by 0.5 eV, which made it the fastest. Both searches share their potentials and their rules for sites, so they can miss the same path.", "Outside the rates, energies are electronic ones, extrapolated to no smearing, with no zero-point, thermal or entropy terms and no spin–orbit coupling. They hold for this slab and coverage, and the slab's size wasn't varied for this case.", "The face is one ideal slab, without steps, defects or impurities other than any that its description names, and it carries one such molecule in each cell.", "These are calculated steps on ideal slabs, and no forecast of whether or where a film grows, even where the methods agree. A rule that we built on such steps called 22 of 50 published cases of selective deposition rightly (44%), where always saying “no selectivity” gets 25.", "Our H-terminated Si(100) is taken to keep all its H, but a dimer's loss of H₂ costs only 2.2 eV on average in r²SCAN+rVV10. So a hot face has some bare dimers, whose reactions are left out, and can outweigh those that are given."], "doubts": ["This is the flat monohydride, whereas a wafer that was last cleaned in HF is rougher and richer in H."], "binding": {"value": {"quantity": "adsorption energy, which is negative where it binds. With its sign turned it's the barrier to desorption, if none lies in the way of adsorption", "eV": {"r²SCAN+rVV10": -0.48, "HSE06-D3(BJ)": -0.63, "optB88-vdW": -0.71, "rev-vdW-DF2": -0.5, "ωB97M-V": -0.6}, "agreement": "The slab's 5 methods with dispersion agree on the sign, and span 0.23 eV, or 48% of r²SCAN+rVV10's value."}, "relaxed_poses_above_the_lowest_in_r²SCAN+rVV10_eV": "0.00, 0.01, 0.01, 0.01, 0.02, 0.02. These are the relaxations' own energies, before any search for a lower magnetic state.", "held_by": "no bond or hydrogen bond, going by distances", "shortest_distances_Å": {"its H to the face's H": 2.25}, "states": {"the surface alone": {"bonded_neighbours_Å": {"H73": "Si49 1.49", "H80": "Si56 1.49"}, "loewdin_charges_e": {"H73": -0.04, "H80": -0.04, "mean of all atoms": 0.04}, "gap_eV": {"r²SCAN+rVV10": 1.69, "HSE06-D3(BJ)": 2.12}, "band_edges_from_the_vacuum_eV": {"r²SCAN+rVV10": {"highest_filled": -5.24, "lowest_empty": -3.56}, "HSE06-D3(BJ)": {"highest_filled": -5.49, "lowest_empty": -3.37}}, "dipole_e_Å": 0.04}, "the free molecule": {"bonded_neighbours_Å": {"Si81": "O103 1.63, O98 1.63, O93 1.64, C84 1.85", "H89": "C83 1.10", "H99": "C97 1.09"}, "loewdin_charges_e": {"Si81": 1.71, "H89": 0.17, "H99": 0.22, "mean of all atoms": 0.04}, "homo_lumo_gap_eV": {"r²SCAN+rVV10": 6.5, "HSE06-D3(BJ)": 6.95}}, "the bound molecule": {"bonded_neighbours_Å": {"H73": "Si49 1.49", "H80": "Si56 1.49", "Si81": "O93 1.63, O98 1.64, O103 1.64, C84 1.85", "H89": "C83 1.09", "H99": "C97 1.09"}, "loewdin_charges_e": {"H73": -0.06, "H80": -0.06, "Si81": 1.69, "H89": 0.18, "H99": 0.18, "mean of all atoms": 0.04}, "gap_eV": {"r²SCAN+rVV10": 1.68, "HSE06-D3(BJ)": 2.12}, "dipole_e_Å": 0.29}}, "vibrations": {"method": "r²SCAN+rVV10, harmonic, with imaginary wavenumbers written as negative", "moving_atoms": "C6H16O3Si", "zero_point_energy_less_the_reactants_eV": 0.01, "wavenumbers_per_cm": [3093, 3090, 3084, 3078, 3070, 3059, 3047, 3045, 3043, 3025, 3008, 2999, 2991, 2989, 2985, 2983, 1502, 1499, 1496, 1495, 1492, 1490, 1488, 1483, 1478, 1475, 1475, 1472, 1428, 1390, 1355, 1323, 1230, 1226, 1207, 1206, 1203, 1180, 1178, 1176, 1126, 1110, 1102, 1080, 1040, 1007, 909, 838, 833, 784, 771, 676, 644, 475, 391, 338, 302, 282, 276, 259, 199, 162, 150, 141, 120, 111, 102, 89, 82, 70, 59, 48, 43, 37, 36, 33, 24, 9]}, "positions_Å": "Si49 3.23 4.93 14.94; Si56 0.52 2.20 14.94; H73 2.86 5.32 16.32; H80 0.15 2.55 16.34; Si81 0.89 5.15 18.74; C82 -2.64 2.94 17.99; C83 -1.32 3.33 18.64; C84 -0.78 4.67 18.12; H85 -3.01 1.99 18.36; H86 -3.40 3.70 18.17; H87 -2.52 2.85 16.90; H88 -1.44 3.39 19.73; H89 -0.57 2.55 18.47; H90 -0.72 4.64 17.02; H91 -1.48 5.48 18.34; C92 3.24 3.79 18.91; O93 1.94 3.95 18.37; H94 3.56 2.76 18.73; H95 3.26 3.99 19.98; H96 3.95 4.46 18.40; C97 2.36 7.39 18.30; O98 1.23 6.58 18.02; H99 3.26 6.99 17.82; H100 2.17 8.39 17.88; H101 2.54 7.48 19.37; C102 0.21 6.28 21.06; O103 0.99 5.32 20.37; H104 -0.85 6.01 21.04; H105 0.54 6.30 22.10; H106 0.32 7.28 20.63"}, "reactions": [{"sort": "a swap of its OMe for the hydrogen of the face's Si–H", "equation": "Si–H* + Si(nPr)(OMe)₃ → Si–OMe* + SiH(nPr)(OMe)₂", "reacting_bonds": {"where_the_path's_search_began": "at a SiH bonded to three Si", "bonds_to_form": ["Si55–O98", "Si81–H79"], "bonds_to_break": ["Si55–H79"], "bonds_free_to_break_or_stay": ["Si81–O98"]}, "outcome": "One saddle was found on the path.", "values": [{"quantity": "barrier, from the bound molecule to the highest saddle", "eV": {"r²SCAN+rVV10": 1.24, "HSE06-D3(BJ)": 1.28, "optB88-vdW": 1.32, "rev-vdW-DF2": 1.25, "ωB97M-V": 1.36}, "agreement": "The slab's 5 methods with dispersion span 0.12 eV, or 10% of r²SCAN+rVV10's value."}, {"quantity": "energy of the highest saddle, from the reactants apart", "eV": {"r²SCAN+rVV10": 0.76, "HSE06-D3(BJ)": 0.65, "optB88-vdW": 0.61, "rev-vdW-DF2": 0.74, "ωB97M-V": 0.75}, "agreement": "The slab's 5 methods with dispersion agree on the sign, and span 0.15 eV, or 20% of r²SCAN+rVV10's value."}, {"quantity": "reaction energy with all the products on the surface, from the reactants apart", "eV": {"r²SCAN+rVV10": -0.08, "HSE06-D3(BJ)": -0.2, "optB88-vdW": -0.34, "rev-vdW-DF2": -0.13, "ωB97M-V": -0.2}, "agreement": "The slab's 5 methods with dispersion agree on the sign, and span 0.26 eV, about a value near zero."}, {"quantity": "reaction energy with the by-product in the gas, from the reactants apart", "eV": {"r²SCAN+rVV10": 0.34, "HSE06-D3(BJ)": 0.31, "optB88-vdW": 0.24, "rev-vdW-DF2": 0.27, "ωB97M-V": 0.32}, "agreement": "The slab's 5 methods with dispersion agree on the sign, and span 0.10 eV, or 29% of r²SCAN+rVV10's value."}, {"quantity": "desorption energy of the by-product, which includes the surface's relaxation afterwards, with no barrier searched for", "eV": {"r²SCAN+rVV10": 0.42, "HSE06-D3(BJ)": 0.51, "optB88-vdW": 0.58, "rev-vdW-DF2": 0.4, "ωB97M-V": 0.52}, "agreement": "The slab's 5 methods with dispersion agree on the sign, and span 0.18 eV, or 43% of r²SCAN+rVV10's value."}], "states": [{"state": "the path's start", "is": "a minimum", "energy_eV": -0.45, "lengths_Å": {"Si55–O98": 3.66, "Si81–H79": 3.1, "Si55–H79": 1.49, "Si81–O98": 1.63}, "bonded_neighbours_Å": {"Si55": "H79 1.49, Si47 2.35, Si42 2.36, Si54 2.40", "H79": "Si55 1.49", "Si81": "O98 1.63, O103 1.63, O93 1.64, C84 1.85", "O98": "C97 1.42, Si81 1.63"}, "loewdin_charges_e": {"Si55": 0.15, "H79": -0.06, "Si81": 1.7, "O98": -0.59, "mean of all atoms": 0.04}, "gap_eV": {"r²SCAN+rVV10": 1.68, "HSE06-D3(BJ)": 2.12}, "dipole_e_Å": 0.13}, {"state": "the saddle", "is": "a saddle", "energy_eV": 0.76, "lengths_Å": {"Si55–O98": 1.84, "Si81–H79": 1.78, "Si55–H79": 1.68, "Si81–O98": 1.81}, "angles_deg": {"H79–Si55–O98": 71, "Si81–O98–Si55": 105, "Si55–H79–Si81": 113, "O98–Si81–H79": 70}, "imaginary_wavenumber_per_cm": 31, "bonded_neighbours_Å": {"Si55": "H79 1.68, O98 1.84, Si47 2.38, Si54 2.44, Si42 2.44", "H79": "Si55 1.68, Si81 1.78", "Si81": "O103 1.65, O93 1.65, O98 1.81, H79 1.78, C84 1.87", "O98": "C97 1.45, Si81 1.81, Si55 1.84"}, "loewdin_charges_e": {"Si55": 0.47, "H79": -0.19, "Si81": 1.56, "O98": -0.52, "mean of all atoms": 0.04}, "gap_eV": {"r²SCAN+rVV10": 1.64, "HSE06-D3(BJ)": 2.07}, "dipole_e_Å": 0.38}, {"state": "the path's end", "is": "a minimum", "energy_eV": -0.08, "lengths_Å": {"Si55–O98": 1.65, "Si81–H79": 1.49, "Si55–H79": 3.33, "Si81–O98": 3.16}, "bonded_neighbours_Å": {"Si55": "O98 1.65, Si42 2.37, Si47 2.37, Si54 2.41", "H79": "Si81 1.49", "Si81": "H79 1.49, O103 1.63, O93 1.65, C84 1.86", "O98": "C97 1.42, Si55 1.65"}, "loewdin_charges_e": {"Si55": 0.6, "H79": -0.19, "Si81": 1.45, "O98": -0.55, "mean of all atoms": 0.04}, "gap_eV": {"r²SCAN+rVV10": 1.64, "HSE06-D3(BJ)": 2.07}, "dipole_e_Å": -0.04}, {"state": "the surface after the step", "is": "a minimum", "lengths_Å": {"Si55–O98": 1.65}, "bonded_neighbours_Å": {"Si55": "O98 1.65, Si47 2.37, Si42 2.37, Si54 2.40", "O98": "C97 1.42, Si55 1.65"}, "loewdin_charges_e": {"Si55": 0.61, "O98": -0.56, "mean of all atoms": 0.04}, "gap_eV": {"r²SCAN+rVV10": 1.64, "HSE06-D3(BJ)": 2.08}, "band_edges_from_the_vacuum_eV": {"r²SCAN+rVV10": {"highest_filled": -5.19, "lowest_empty": -3.55}, "HSE06-D3(BJ)": {"highest_filled": -5.44, "lowest_empty": -3.37}}, "dipole_e_Å": 0.06}, {"state": "the leaving gas", "is": "a molecule of SiC₅H₁₄O₂", "lengths_Å": {"Si81–H79": 1.48}, "bonded_neighbours_Å": {"H79": "Si81 1.48", "Si81": "H79 1.48, O93 1.64, O103 1.64, C84 1.86"}, "loewdin_charges_e": {"H79": -0.14, "Si81": 1.44, "mean of all atoms": 0.04}, "homo_lumo_gap_eV": {"r²SCAN+rVV10": 6.64, "HSE06-D3(BJ)": 7.06}}], "vibrations_at_its_top": {"method": "r²SCAN+rVV10, harmonic, with imaginary wavenumbers written as negative", "moving_atoms": "C6H17O3Si2", "zero_point_energy_less_the_reactants_eV": 0.06, "wavenumbers_per_cm": [3192, 3138, 3090, 3088, 3087, 3085, 3059, 3049, 3044, 3041, 3019, 3012, 2989, 2988, 2978, 2975, 1552, 1497, 1494, 1492, 1491, 1488, 1484, 1482, 1478, 1472, 1470, 1461, 1435, 1430, 1395, 1351, 1326, 1311, 1240, 1221, 1204, 1200, 1182, 1175, 1174, 1161, 1114, 1089, 1082, 1046, 1006, 936, 910, 829, 784, 780, 768, 704, 676, 585, 486, 440, 400, 361, 346, 339, 320, 295, 273, 255, 245, 217, 184, 172, 159, 156, 148, 118, 117, 107, 103, 93, 81, 64, 60, 37, 28, -38]}, "positions_Å": {"the saddle": "Si42 6.93 9.46 13.79; Si47 9.58 12.15 13.77; Si54 10.35 8.62 14.95; Si55 8.71 10.42 15.16; H79 9.65 10.84 16.49; Si81 8.70 11.12 17.96; C82 8.21 7.01 19.00; C83 7.95 8.35 18.32; C84 8.98 9.42 18.69; H85 7.46 6.27 18.73; H86 9.19 6.62 18.71; H87 8.21 7.12 20.08; H88 7.94 8.20 17.23; H89 6.94 8.70 18.58; H90 8.98 9.56 19.78; H91 9.98 9.07 18.43; C92 11.28 11.71 18.39; O93 9.93 12.13 18.39; H94 11.51 11.18 19.32; H95 11.93 12.59 18.32; H96 11.51 11.05 17.54; C97 6.15 10.96 16.59; O98 7.60 10.93 16.53; H99 5.77 11.05 15.57; H100 5.78 10.03 17.04; H101 5.86 11.81 17.18; C102 7.66 12.54 20.01; O103 7.48 11.88 18.77; H104 8.19 11.92 20.73; H105 8.23 13.47 19.88; H106 6.68 12.78 20.41", "the surface after the step": "Si42 6.87 9.44 13.73; Si47 9.58 12.15 13.73; Si54 10.39 8.63 14.95; Si55 8.69 10.33 14.95; C97 7.33 11.67 16.80; O98 8.33 10.70 16.53; H99 7.60 12.65 16.37; H100 6.36 11.37 16.39; H101 7.25 11.78 17.88"}}, {"sort": "scission of its Si–OMe bond", "equation": "Si(nPr)(OMe)₃ → Si(nPr)(OMe)₂* + OMe*, opening one of the face's Si–Si bonds", "reacting_bonds": {"where_the_path's_search_began": "with the molecule's Si brought to a SiH bonded to three Si, and its O to a SiH bonded to three Si, across the bond between those", "bonds_to_form": ["Si81–Si49", "O93–Si52"], "bonds_to_break": ["Si81–O93", "Si49–Si52"]}, "outcome": "One saddle was found on the path.", "values": [{"quantity": "barrier, from the bound molecule to the highest saddle", "eV": {"r²SCAN+rVV10": 1.66, "HSE06-D3(BJ)": 1.72, "optB88-vdW": 1.61, "rev-vdW-DF2": 1.61, "ωB97M-V": 1.62}, "agreement": "The slab's 5 methods with dispersion span 0.11 eV, or 7% of r²SCAN+rVV10's value."}, {"quantity": "energy of the highest saddle, from the reactants apart", "eV": {"r²SCAN+rVV10": 1.18, "HSE06-D3(BJ)": 1.09, "optB88-vdW": 0.9, "rev-vdW-DF2": 1.1, "ωB97M-V": 1.02}, "agreement": "The slab's 5 methods with dispersion agree on the sign, and span 0.28 eV, or 24% of r²SCAN+rVV10's value."}, {"quantity": "reaction energy with all the products on the surface, from the reactants apart", "eV": {"r²SCAN+rVV10": 0.07, "HSE06-D3(BJ)": -0.1, "optB88-vdW": -0.25, "rev-vdW-DF2": 0.01, "ωB97M-V": -0.1}, "agreement": "The slab's 5 methods with dispersion disagree on the sign, and span 0.32 eV, about a value near zero."}], "notes": ["HSE06-D3(BJ)'s values are less sure, since the program warned of the saddle (dispersion reference change)."], "states": [{"state": "the saddle", "is": "a saddle", "energy_eV": 1.18, "lengths_Å": {"Si81–Si49": 2.85, "O93–Si52": 1.79, "Si81–O93": 1.79, "Si49–Si52": 3.39}, "angles_deg": {"O93–Si81–Si49": 89, "Si52–Si49–Si81": 62, "Si81–O93–Si52": 130, "Si49–Si52–O93": 73}, "imaginary_wavenumber_per_cm": 35, "bonded_neighbours_Å": {"Si49": "H73 1.51, Si41 2.36, Si48 2.37, Si81 2.85", "Si52": "H76 1.50, O93 1.79, Si43 2.33, Si44 2.34", "Si81": "O98 1.65, O103 1.67, O93 1.79, C84 1.87, Si49 2.85", "O93": "C92 1.48, Si81 1.79, Si52 1.79"}, "loewdin_charges_e": {"Si49": -0.11, "Si52": 0.55, "Si81": 1.52, "O93": -0.51, "mean of all atoms": 0.04}, "gap_eV": {"r²SCAN+rVV10": 1.68, "HSE06-D3(BJ)": 2.11}, "dipole_e_Å": 0.6}, {"state": "the path's end", "is": "a minimum", "energy_eV": 0.07, "lengths_Å": {"Si81–Si49": 2.35, "O93–Si52": 1.66, "Si81–O93": 3.69, "Si49–Si52": 4.27}, "bonded_neighbours_Å": {"Si49": "H73 1.51, Si41 2.34, Si81 2.35, Si48 2.36", "Si52": "H76 1.50, O93 1.66, Si44 2.34, Si43 2.35", "Si81": "O103 1.64, O98 1.65, C84 1.87, Si49 2.35", "O93": "C92 1.43, Si52 1.66"}, "loewdin_charges_e": {"Si49": 0.04, "Si52": 0.71, "Si81": 1.32, "O93": -0.58, "mean of all atoms": 0.04}, "gap_eV": {"r²SCAN+rVV10": 1.72, "HSE06-D3(BJ)": 2.16}, "dipole_e_Å": 0.4}]}], "other_sorts_that_were_searched": [{"sort": "exchange of its OMe with the face's Si–H", "equation": "Si–H* + Si(nPr)(OMe)₃ → Si–Si(nPr)(OMe)₂* + MeOH", "outcome": "The potential ranked it behind those above, so DFT didn't follow it."}], "rates": {"about": "Rates are by transition-state theory, from each named method's energies on r²SCAN+rVV10's structures, with a value for each temperature. The spread is the range of the methods' logarithms. rev-vdW-DF2 and optB88-vdW are close kin, so their agreement shows little. Gases are ideal, with their translation, rigid rotation, symmetry number and spin. Calculated vibrations are r²SCAN+rVV10's harmonic ones, of the whole molecule and of the surface's light atoms that it engages. A small imaginary one counts as real, and any under 50 cm⁻¹ is raised to that. Estimated vibrations come from a rule of ours, which turns a gas's rigid motions into soft vibrations and is fitted to calculated ones, so their prefactors are only typical ones. On 919 calculated states, most of them outside that fit, it misses the free energy's thermal part by 12% on average (about 13-fold in a rate at 280 °C), and by far more with bulky ligands, so it's shifted to match a like calculated state where there is one. Every site is taken to cover 0.2 nm², to match the calculated one, to ignore its neighbours and to trap each molecule that strikes it while it's empty. Desorption follows from that by detailed balance. “At once” marks a constant over kT/h, about 10¹³ s⁻¹, where this theory fails and no spread is given. A reaction's rate is how fast an unreacted site is converted for good, if that were its only reaction. A product can fall back until its by-product leaves, or until a further step uses it up, which is assumed to take a second. Only the time that a site spends unreacted is counted, so a rate can exceed that step's. The rate includes the wait for a molecule, so it can't exceed the collisions, and methods that all reach that limit may still differ on the barrier. Tunnelling, other conformers and a weakly bound molecule's free gliding are left out, so the spread isn't the whole error. These are single steps on an ideal face, and not rates of growth.", "celsius": [150, 250, 350, 450], "gas_pressure_Pa": 10, "log10_collisions_with_a_site_per_second": [4.3, 4.3, 4.2, 4.2], "the_whole_molecule": {"vibrations": "calculated", "entropy_of_adsorption_J_per_mol_K_at_250_C_and_1_bar": -190, "desorption": {"log10_rate_constant_per_second": {"r²SCAN+rVV10": ["at once", "at once", "at once", "at once"], "rev-vdW-DF2": ["at once", "at once", "at once", "at once"], "optB88-vdW": [10.7, 12.1, 13.0, "at once"], "HSE06-D3(BJ)": [11.6, 12.8, "at once", "at once"], "ωB97M-V": [11.9, "at once", "at once", "at once"]}}, "log10_share_of_sites_taken_if_it_did_not_react": {"r²SCAN+rVV10": [-9.1, -10.0, -10.6, -11.1], "rev-vdW-DF2": [-8.8, -9.8, -10.4, -10.9], "optB88-vdW": [-6.4, -7.8, -8.8, -9.5], "HSE06-D3(BJ)": [-7.3, -8.6, -9.4, -10.0], "ωB97M-V": [-7.6, -8.9, -9.7, -10.2], "spread": [2.7, 2.2, 1.8, 1.6]}}, "reactions": [{"equation": "Si–H* + Si(nPr)(OMe)₃ → Si–OMe* + SiH(nPr)(OMe)₂", "vibrations": "calculated", "over_its_transition_state_from_the_bound_molecule": {"log10_prefactor_per_second_at_250_C": 9.6, "arrhenius_activation_energy_eV_at_250_C": {"r²SCAN+rVV10": 1.24, "rev-vdW-DF2": 1.25, "optB88-vdW": 1.32, "HSE06-D3(BJ)": 1.28, "ωB97M-V": 1.36}, "log10_rate_constant_per_second": {"r²SCAN+rVV10": [-5.2, -2.4, -0.4, 0.9], "rev-vdW-DF2": [-5.3, -2.5, -0.5, 0.9], "optB88-vdW": [-6.1, -3.1, -1.1, 0.4], "HSE06-D3(BJ)": [-5.7, -2.8, -0.8, 0.7], "ωB97M-V": [-6.6, -3.5, -1.4, 0.1], "spread": [1.4, 1.1, 1.0, 0.8]}}, "log10_reverse_rate_constant_per_second": {"r²SCAN+rVV10": [-0.1, 1.8, 3.1, 4.1], "rev-vdW-DF2": [-0.5, 1.5, 2.8, 3.8], "optB88-vdW": [-1.4, 0.8, 2.2, 3.3], "HSE06-D3(BJ)": [-0.2, 1.7, 3.0, 4.0], "ωB97M-V": [-1.4, 0.8, 2.2, 3.3], "spread": [1.3, 1.0, 0.9, 0.8]}, "desorption_of_its_by_product": {"log10_rate_constant_per_second": {"r²SCAN+rVV10": ["at once", "at once", "at once", "at once"], "rev-vdW-DF2": ["at once", "at once", "at once", "at once"], "optB88-vdW": [12.1, "at once", "at once", "at once"], "HSE06-D3(BJ)": ["at once", "at once", "at once", "at once"], "ωB97M-V": [12.9, "at once", "at once", "at once"]}}, "log10_chance_that_a_colliding_molecule_reacts_before_it_leaves": {"r²SCAN+rVV10": [-18.6, -16.6, -15.3, -14.3], "rev-vdW-DF2": [-18.4, -16.5, -15.2, -14.2], "optB88-vdW": [-16.8, -15.2, -14.1, -13.2], "HSE06-D3(BJ)": [-17.3, -15.6, -14.4, -13.5], "ωB97M-V": [-18.5, -16.6, -15.2, -14.3], "spread": [1.8, 1.4, 1.2, 1.1]}, "log10_rate_per_site_per_second_if_it_were_the_only_reaction": {"r²SCAN+rVV10": [-14.3, -12.4, -11.1, -10.1], "rev-vdW-DF2": [-14.1, -12.2, -11.0, -10.0], "optB88-vdW": [-12.5, -10.9, -9.9, -9.1], "HSE06-D3(BJ)": [-13.0, -11.3, -10.2, -9.3], "ωB97M-V": [-14.2, -12.3, -11.0, -10.1], "spread": [1.8, 1.5, 1.2, 1.0]}}, {"equation": "Si(nPr)(OMe)₃ → Si(nPr)(OMe)₂* + OMe*, opening one of the face's Si–Si bonds", "note": "By r²SCAN+rVV10 at 250 °C its product mostly falls back, so its rate rests on the assumed further step, and would be higher if that is quicker.", "vibrations": "calculated and estimated", "over_its_transition_state_from_the_bound_molecule": {"log10_prefactor_per_second_at_250_C": 9.6, "log10_rate_constant_per_second": {"r²SCAN+rVV10": [-10.8, -6.9, -4.3, -2.4], "rev-vdW-DF2": [-10.2, -6.4, -3.8, -2.0], "optB88-vdW": [-10.3, -6.5, -3.9, -2.0], "HSE06-D3(BJ)": [-11.6, -7.6, -4.8, -2.8], "ωB97M-V": [-10.4, -6.6, -4.0, -2.1], "spread": [1.4, 1.2, 1.0, 0.8]}}, "log10_rate_per_site_per_second_if_it_were_the_only_reaction": {"r²SCAN+rVV10": [-20.0, -18.8, -18.6, -18.4], "rev-vdW-DF2": [-19.1, -18.3, -18.1, -18.0], "optB88-vdW": [-16.7, -15.8, -16.0, -16.2], "HSE06-D3(BJ)": [-18.9, -17.3, -17.3, -17.3], "ωB97M-V": [-18.1, -17.2, -17.2, -17.2], "spread": [3.3, 3.0, 2.6, 2.2]}}]}, "run_times": ["placing of the adsorbate's starts, by geometry alone: 5 s on 4 vCPUs (Intel Xeon).", "relaxations with a learned potential, and not DFT, 2 runs (106 atoms): 1 to 49 s each on one shared H100.", "anneals by molecular dynamics, and relaxations with a learned potential, and not DFT, 3 runs (84 to 106 atoms): 23 to 48 s each on one shared H100.", "search for poses with the learned potential PET-MAD-S 1.6.0 and D3 (106 atoms): 964 s on 16 vCPUs (AMD EPYC).", "r²SCAN+rVV10 relaxation, with the learned potential PET-MAD choosing the steps, 12 runs (80 to 106 atoms): 41 to 95 s each on 16 vCPUs (AMD EPYC, Intel Xeon).", "r²SCAN+rVV10 single point, with a search for lower electronic states, 13 runs (80 to 106 atoms): 53 to 421 s each on 16 vCPUs (AMD EPYC, Intel Xeon).", "r²SCAN+rVV10 relaxation of a molecule in the DFT code, with the learned potential PET-MAD choosing the steps, 2 runs (22 to 26 atoms): 39 to 47 s each on 8 vCPUs (AMD EPYC).", "r²SCAN+rVV10 single point of a molecule in the DFT code, with a search for lower electronic states, 2 runs (22 to 26 atoms): 41 to 46 s each on 8 vCPUs (AMD EPYC).", "search for the step's paths with the learned potential PET-MAD and D3(BJ), 3 runs (106 atoms): 2,328 to 2,516 s each on 32 vCPUs (AMD EPYC, Intel Xeon).", "first guesses at the step's saddles with the learned potential PET-MAD and D3(BJ), 3 runs (106 atoms): 239 to 498 s each on 16 vCPUs (AMD EPYC, Intel Xeon).", "searches for saddles and their ends with a learned potential, and not DFT, 9 runs (106 atoms): 33 to 504 s each on one shared H100.", "turning groups about their bonds, with no energies, 3 runs: 2 to 4 s each on 4 vCPUs (Intel Xeon).", "checks of the proposed structures with the learned potential PET-MAD and D3(BJ), 3 runs (106 atoms): 70 to 126 s each on 8 vCPUs (AMD EPYC).", "r²SCAN+rVV10 search for saddles and their ends in the DFT code, with the learned potential PET-MAD choosing the steps, 2 runs (106 atoms): 689 to 2,404 s each on 32 vCPUs (AMD EPYC, Intel Xeon).", "rev-vdW-DF2 single point of a molecule in the DFT code, with a search for lower electronic states, 2 runs (22 to 26 atoms): 29 to 38 s each on 8 vCPUs (AMD EPYC).", "optB88-vdW single point of a molecule in the DFT code, with a search for lower electronic states, 2 runs (22 to 26 atoms): 28 to 36 s each on 8 vCPUs (AMD EPYC).", "HSE06-D3(BJ) single point of a molecule in the DFT code, with a search for lower electronic states (26 atoms): 13 s on one H200.", "ωB97M-V single point of a molecule in the DFT code, with a search for lower electronic states (26 atoms): 20 s on one H200.", "HSE06-D3(BJ) single point of a molecule in the DFT code, with a search for lower electronic states (22 atoms): 12 s on one H100.", "ωB97M-V single point of a molecule in the DFT code, with a search for lower electronic states (22 atoms): 18 s on one H100.", "rev-vdW-DF2 single point, with a search for lower electronic states, 2 runs (80 to 106 atoms): 52 to 54 s each on 16 vCPUs (AMD EPYC).", "optB88-vdW single point, with a search for lower electronic states, 2 runs (80 to 106 atoms): 40 to 506 s each on 16 vCPUs (AMD EPYC, Intel Xeon).", "HSE06-D3(BJ) single point, with a search for lower electronic states (80 atoms): 13 s on one H200.", "ωB97M-V single point, with a search for lower electronic states (80 atoms): 46 s on one H200.", "rev-vdW-DF2 single points on 4 structures in the DFT code, with a search for lower electronic states (106 atoms): 260 s on 16 vCPUs (AMD EPYC).", "optB88-vdW single points on 4 structures in the DFT code, with a search for lower electronic states (106 atoms): 261 s on 16 vCPUs (AMD EPYC).", "HSE06-D3(BJ) single points on 4 structures in the DFT code, with a search for lower electronic states (106 atoms): 87 s on one H100.", "ωB97M-V single points on 4 structures in the DFT code, with a search for lower electronic states (106 atoms): 199 s on one H100.", "rev-vdW-DF2 single points on 3 structures in the DFT code, with a search for lower electronic states (106 atoms): 182 s on 16 vCPUs (AMD EPYC).", "optB88-vdW single points on 3 structures in the DFT code, with a search for lower electronic states (106 atoms): 179 s on 16 vCPUs (AMD EPYC).", "HSE06-D3(BJ) single points on 3 structures in the DFT code, with a search for lower electronic states (106 atoms): 52 s on one H100.", "ωB97M-V single points on 3 structures in the DFT code, with a search for lower electronic states (106 atoms): 140 s on one H100.", "r²SCAN+rVV10 force constants by finite differences in the DFT code, 14 runs (80 to 106 atoms): 125 to 1,933 s each on 16 vCPUs (AMD EPYC, Intel Xeon).", "r²SCAN+rVV10 force constants by finite differences in the DFT code, 2 runs (22 to 26 atoms): 845 to 1,872 s each on 8 vCPUs (AMD EPYC).", "HSE06-D3(BJ) single point, with a search for lower electronic states (106 atoms): 23 s on one H100.", "ωB97M-V single point, with a search for lower electronic states (106 atoms): 53 s on one H100."]}